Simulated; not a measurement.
{"material": "amorphous SiO₂/largely crystalline HfO₂ with an oxide layer of 75% Ge and 25% Ta", "family": "dipole layers between amorphous silica and largely crystalline hafnia", "design": {"dopant": "Ta", "codopant": "Ge", "share": 75}, "added_cations_1e14_per_cm2": {"Ge": 5.44, "Ta": 1.81}, "method": "Learned potentials made this structure. NEP89 quenched the two films, and PET-MAD relaxed them, and then, with every mass set to 25 u, melted the middle of the stack at 5000 K, held it at 3200 K for 4.5 ps, cooled it to 1400 K in 9 ps and then to 100 K, and relaxed it. r²SCAN at 500 eV (PAW, Γ point, dipole correction) then relaxed it for up to 12 steps, towards 0.12 eV/Å. Atoms tagged 0 stayed where the potentials put them, and those tagged 2 moved as one body. The undoped stacks' and crystalline oxides' values were calculated beforehand in the DFT code, with the same PAW files. A threshold shift is the vacuum step of a blank, which is the same stack with a layer of HfO₂, less this stack's.", "check_against_measurements": "This method missed its check: for six elements, differences between mean shifts were 0.32 V off, where 0.25 was allowed and predicting no change gives 0.44. That supports a large change's direction, and not its size. The other quantities are unchecked. No measured shift was compared for Ge.", "limits": "There is no silicon channel, gate metal or fixed charge, and the layer was put at the interface by hand. The potentials have no explicit long-range electrostatics. PET-MAD's energies favour large dipoles more than r²SCAN's do, so it probably exaggerates differences between layers. The slab's free faces can set its gap. The melt's height is fixed by an assumed volume for each oxide, which the added thickness mostly repeats.", "note": "This is one small glass. Its step scatters from glass to glass by 0.6 to 1.2 V, depending on the layer, so only the mean of many is a prediction. A state's shares are as the DFT code divides it among the atoms, and another division would give other shares.", "zero_of_the_shifts": "The blank only adds HfO₂ to HfO₂, which should shift nothing, yet its vacuum step lies 0.26 ± 0.05 V from that of the stack with no layer, for an unknown cause. So the zero of these shifts is unsure by about that much, and those from the blank were mostly more negative than the measured ones. This layer's mean shift is negative from the blank and positive from the stack with no layer, so the calculation doesn't show which way it moves a threshold.", "threshold_shift_of_all_cells_V": {"mean": -0.209, "standard_error": 0.072, "cells": 126, "mean_from_the_stack_with_no_layer": 0.06}, "r2SCAN": {"vacuum_step_hafnia_less_silica_eV": -1.128, "slab_gap_eV": 4.078, "highest_filled_state_shares": {"O": 0.96, "Si": 0.01, "Hf": 0.03, "Ge": 0.0, "Ta": 0.0}, "lowest_empty_state_shares": {"O": 0.36, "Si": 0.0, "Hf": 0.18, "Ge": 0.02, "Ta": 0.43}, "threshold_shift_V": 0.121, "largest_force_left_eV_per_angstrom": 0.101, "dopants": {"Ge": {"effective_coordination_number": 4.41, "oxygen_bond_angstrom": 1.795, "share_of_its_oxygens_on_Si": 0.22, "share_of_its_oxygens_on_Hf": 0.65}, "Ta": {"effective_coordination_number": 5.01, "oxygen_bond_angstrom": 1.949, "share_of_its_oxygens_on_Si": 0.36, "share_of_its_oxygens_on_Hf": 0.55}}, "Si_O_Si_bridges": 43, "oxygens_on_one_Si": 10, "O_O_bonds": 0}, "structure_from_the_learned_potentials": {"cell_angstrom": [10.5, 10.5, 29.0], "elements": "O Si O Si O O O O O O Si O Si O O O O Si O Si O O O Si O O Si O O O O Si Si Si O O Si O Si O O O O O O O Si Si Si O Si O Si Si O Si O O O O Si O Si Si O O O O O O Si O O Hf O O Hf Hf Hf Hf O Hf O O Hf O Hf Hf Hf Hf O Hf O O O Hf O O Hf Hf O O O O O O O O O O O Hf Hf O O O O O Hf O Hf Hf O Hf Hf O O O Hf O O O O O O O Hf O O O O O O O O Ge O O O O Ge Ta O O Ge O O O Ta Ge Ge O O Ge O O O O O", "tags": "0111001110100100101001000110011000001110001100011101000001111011111110112112122221121222211112211221122221221212112122212112111222211211111212111111111111111111111111111", "positions_angstrom": [[3.092, 1.121, 7.477], [10.5, 6.46, 12.203], [5.308, 5.866, 9.756], [6.158, 9.066, 10.91], [2.183, 6.984, 5.686], [3.866, 6.94, 7.727], [1.656, 2.393, 9.207], [10.405, 6.982, 10.613], [0.935, 2.784, 11.663], [9.058, 6.115, 8.395], [3.295, 0.103, 10.778], [5.565, 9.463, 7.319], [1.804, 0.98, 8.443], [0.359, 4.616, 9.612], [3.583, 2.873, 5.663], [0.832, 9.074, 6.325], [9.649, 2.205, 9.938], [8.568, 6.41, 6.885], [2.262, 10.326, 9.519], [7.041, 9.083, 7.881], [3.903, 4.361, 7.96], [7.803, 6.781, 14.285], [1.005, 6.893, 7.998], [4.42, 4.039, 6.446], [9.868, 6.897, 5.996], [6.242, 7.664, 11.732], [5.645, 1.959, 10.836], [9.535, 0.22, 5.317], [8.294, 2.97, 7.946], [9.91, 0.688, 12.341], [4.574, 9.531, 10.931], [8.001, 0.454, 5.849], [0.483, 0.132, 6.051], [3.167, 1.306, 5.872], [6.786, 10.088, 5.111], [8.024, 4.979, 6.262], [5.375, 4.983, 11.115], [6.671, 5.169, 12.217], [8.184, 4.303, 11.986], [7.524, 7.674, 7.127], [7.779, 2.079, 5.671], [0.487, 0.898, 7.498], [6.79, 8.819, 9.437], [9.296, 5.377, 12.37], [7.997, 10.326, 7.378], [5.934, 3.531, 6.653], [3.774, 6.914, 6.082], [8.188, 2.722, 9.511], [0.91, 1.364, 12.502], [1.418, 5.662, 12.219], [7.532, 3.424, 6.594], [3.18, 7.6, 12.19], [3.947, 5.738, 8.833], [5.308, 9.598, 5.722], [4.627, 8.132, 5.371], [0.841, 7.464, 6.474], [4.285, 0.281, 5.305], [6.979, 1.69, 9.872], [9.28, 0.852, 16.12], [10.44, 7.509, 13.456], [0.528, 3.074, 10.113], [4.343, 5.45, 5.618], [0.012, 6.17, 9.162], [3.676, 7.759, 13.749], [8.012, 4.1, 10.384], [6.119, 1.607, 12.319], [4.212, 1.388, 10.389], [2.777, 5.989, 9.958], [7.313, 9.99, 11.569], [1.712, 0.873, 5.24], [2.819, 6.131, 11.592], [2.225, 0.463, 11.994], [3.764, 3.091, 21.882], [8.941, 10.062, 19.697], [3.698, 1.21, 15.669], [8.964, 8.338, 23.836], [4.236, 6.724, 19.844], [10.261, 3.087, 23.465], [2.35, 8.339, 22.364], [5.013, 3.087, 23.466], [6.485, 10.087, 22.074], [3.396, 6.356, 16.409], [0.868, 9.72, 14.951], [9.014, 6.586, 21.879], [3.878, 10.017, 19.754], [8.964, 1.34, 23.836], [10.261, 6.586, 23.464], [10.262, 10.086, 23.465], [7.598, 1.337, 22.361], [3.975, 3.011, 19.809], [10.274, 8.734, 19.122], [6.381, 1.22, 18.342], [7.842, 10.248, 18.037], [9.013, 10.086, 21.879], [3.715, 8.34, 23.84], [7.294, 7.054, 16.28], [0.773, 7.448, 16.509], [3.715, 4.844, 23.84], [2.349, 4.84, 22.365], [3.135, 2.815, 16.528], [2.867, 6.542, 18.392], [0.905, 4.837, 23.887], [3.715, 1.34, 23.839], [8.965, 4.839, 23.837], [1.236, 6.589, 22.076], [5.411, 6.434, 17.333], [9.015, 3.087, 21.878], [6.158, 8.336, 23.884], [7.284, 3.168, 18.301], [6.486, 3.087, 22.076], [2.5, 1.277, 20.29], [5.012, 10.086, 23.466], [4.589, 9.941, 16.029], [7.963, 8.352, 20.294], [6.157, 1.337, 23.887], [2.606, 8.3, 20.2], [1.236, 3.087, 22.077], [1.236, 10.089, 22.076], [7.599, 4.837, 22.361], [0.016, 3.856, 18.923], [2.348, 1.338, 22.365], [1.527, 8.172, 18.266], [5.137, 8.396, 19.853], [7.598, 8.338, 22.361], [9.075, 6.763, 19.661], [2.511, 4.686, 20.168], [7.799, 1.335, 20.165], [3.764, 10.088, 21.881], [5.012, 6.586, 23.465], [6.485, 6.587, 22.074], [3.764, 6.59, 21.88], [8.16, 4.937, 20.226], [1.234, 1.642, 16.798], [0.907, 8.338, 23.888], [6.428, 8.89, 16.022], [7.151, 4.947, 16.207], [8.857, 3.131, 19.659], [0.524, 6.407, 19.123], [2.0, 4.749, 17.003], [0.907, 1.336, 23.889], [5.088, 4.798, 19.38], [6.157, 4.836, 23.887], [8.269, 6.741, 17.925], [8.888, 8.588, 15.825], [2.467, 2.712, 18.456], [7.825, 10.226, 16.051], [5.398, 3.513, 10.594], [5.091, 1.356, 20.034], [2.658, 6.889, 14.651], [8.311, 2.916, 12.75], [10.498, 8.206, 15.126], [5.889, 4.484, 17.429], [4.082, 5.204, 12.048], [4.814, 10.413, 18.042], [1.41, 4.923, 18.71], [0.999, 1.771, 14.096], [6.42, 0.874, 16.298], [10.251, 1.237, 19.354], [7.972, 0.915, 12.633], [6.53, 6.805, 13.199], [1.378, 1.27, 18.71], [7.771, 0.078, 14.194], [3.416, 8.417, 16.829], [0.386, 0.826, 15.47], [4.048, 9.241, 14.177], [2.099, 10.167, 18.429], [5.054, 6.84, 14.104], [4.847, 2.73, 17.786], [4.386, 4.454, 16.095]]}, "structure_after_r2SCAN": {"cell_angstrom": [10.5, 10.5, 29.0], "elements": "O Si O Si O O O O O O Si O Si O O O O Si O Si O O O Si O O Si O O O O Si Si Si O O Si O Si O O O O O O O Si Si Si O Si O Si Si O Si O O O O Si O Si Si O O O O O O Si O O Hf O O Hf Hf Hf Hf O Hf O O Hf O Hf Hf Hf Hf O Hf O O O Hf O O Hf Hf O O O O O O O O O O O Hf Hf O O O O O Hf O Hf Hf O Hf Hf O O O Hf O O O O O O O Hf O O O O O O O O Ge O O O O Ge Ta O O Ge O O O Ta Ge Ge O O Ge O O O O O", "tags": "0111001110100100101001000110011000001110001100011101000001111011111110112112122221121222211112211221122221221212112122212112111222211211111212111111111111111111111111111", "positions_angstrom": [[3.092, 1.121, 7.477], [10.529, 6.491, 12.164], [5.31, 5.864, 9.747], [6.18, 9.075, 10.883], [2.183, 6.984, 5.686], [3.866, 6.94, 7.727], [1.695, 2.414, 9.166], [10.426, 6.998, 10.579], [1.018, 2.852, 11.61], [9.058, 6.115, 8.395], [3.348, 0.14, 10.741], [5.565, 9.463, 7.319], [1.804, 0.98, 8.443], [0.388, 4.636, 9.563], [3.583, 2.873, 5.663], [0.832, 9.074, 6.325], [9.705, 2.235, 9.911], [8.568, 6.41, 6.885], [2.284, 10.338, 9.513], [7.041, 9.083, 7.881], [3.903, 4.361, 7.96], [7.883, 6.906, 14.157], [1.005, 6.893, 7.998], [4.42, 4.039, 6.446], [9.868, 6.897, 5.996], [6.217, 7.668, 11.688], [5.698, 1.965, 10.851], [9.535, 0.22, 5.317], [8.294, 2.97, 7.946], [10.004, 0.741, 12.261], [4.611, 9.561, 10.883], [8.001, 0.454, 5.849], [0.483, 0.132, 6.051], [3.167, 1.306, 5.872], [6.786, 10.088, 5.111], [8.024, 4.979, 6.262], [5.394, 4.988, 11.11], [6.701, 5.196, 12.191], [8.219, 4.342, 11.948], [7.524, 7.674, 7.127], [7.779, 2.079, 5.671], [0.487, 0.898, 7.498], [6.81, 8.794, 9.422], [9.325, 5.41, 12.352], [7.997, 10.326, 7.378], [5.934, 3.531, 6.653], [3.774, 6.914, 6.082], [8.242, 2.758, 9.515], [0.988, 1.428, 12.437], [1.439, 5.679, 12.208], [7.532, 3.424, 6.594], [3.243, 7.606, 12.059], [3.947, 5.738, 8.833], [5.308, 9.598, 5.722], [4.627, 8.132, 5.371], [0.841, 7.464, 6.474], [4.285, 0.281, 5.305], [7.071, 1.705, 9.932], [9.398, 0.942, 15.986], [10.491, 7.596, 13.353], [0.578, 3.109, 10.072], [4.343, 5.45, 5.618], [0.014, 6.18, 9.144], [3.731, 7.829, 13.609], [8.069, 4.159, 10.342], [6.145, 1.572, 12.328], [4.275, 1.414, 10.344], [2.771, 5.944, 9.941], [7.363, 9.974, 11.516], [1.712, 0.873, 5.24], [2.838, 6.116, 11.565], [2.303, 0.524, 11.959], [3.973, 3.158, 21.676], [9.124, 10.124, 19.506], [3.848, 1.285, 15.466], [9.173, 8.405, 23.631], [4.429, 6.796, 19.619], [10.47, 3.153, 23.259], [2.559, 8.406, 22.158], [5.222, 3.154, 23.261], [6.694, 10.154, 21.869], [3.56, 6.408, 16.2], [0.972, 9.808, 14.798], [9.222, 6.653, 21.673], [4.062, 10.082, 19.552], [9.173, 1.407, 23.631], [10.47, 6.653, 23.259], [10.471, 10.153, 23.26], [7.807, 1.404, 22.155], [4.173, 3.08, 19.612], [10.442, 8.787, 18.923], [6.554, 1.297, 18.152], [7.988, 10.287, 17.864], [9.222, 10.153, 21.674], [3.924, 8.407, 23.634], [7.424, 7.137, 16.166], [0.904, 7.523, 16.364], [3.924, 4.91, 23.635], [2.558, 4.907, 22.159], [3.306, 2.889, 16.325], [3.047, 6.591, 18.178], [1.114, 4.904, 23.681], [3.924, 1.407, 23.634], [9.174, 4.906, 23.632], [1.445, 6.656, 21.87], [5.574, 6.501, 17.186], [9.224, 3.154, 21.673], [6.367, 8.403, 23.679], [7.467, 3.237, 18.1], [6.695, 3.153, 21.87], [2.686, 1.352, 20.094], [5.221, 10.153, 23.26], [4.733, 10.014, 15.845], [8.15, 8.418, 20.098], [6.366, 1.404, 23.682], [2.807, 8.349, 19.997], [1.444, 3.154, 21.872], [1.445, 10.156, 21.871], [7.808, 4.904, 22.156], [0.217, 3.886, 18.709], [2.557, 1.405, 22.16], [1.707, 8.231, 18.086], [5.321, 8.471, 19.631], [7.807, 8.404, 22.156], [9.276, 6.84, 19.484], [2.701, 4.741, 19.955], [7.984, 1.406, 19.96], [3.973, 10.155, 21.676], [5.221, 6.653, 23.259], [6.694, 6.654, 21.869], [3.973, 6.657, 21.675], [8.372, 4.994, 20.03], [1.392, 1.7, 16.655], [1.116, 8.404, 23.683], [6.55, 8.96, 15.87], [7.299, 5.032, 16.009], [9.049, 3.195, 19.455], [0.714, 6.458, 18.942], [2.162, 4.812, 16.792], [1.116, 1.403, 23.683], [5.291, 4.856, 19.199], [6.366, 4.903, 23.681], [8.425, 6.765, 17.774], [9.024, 8.659, 15.726], [2.681, 2.767, 18.254], [7.973, 10.281, 15.922], [5.473, 3.52, 10.605], [5.277, 1.425, 19.84], [2.685, 7.002, 14.509], [8.333, 2.935, 12.669], [10.622, 8.288, 15.005], [6.062, 4.542, 17.248], [4.09, 5.179, 12.034], [4.968, 10.504, 17.84], [1.59, 4.976, 18.504], [1.094, 1.878, 14.007], [6.589, 0.96, 16.121], [10.442, 1.286, 19.184], [8.051, 0.925, 12.528], [6.558, 6.838, 13.153], [1.567, 1.342, 18.528], [7.919, 0.075, 14.077], [3.584, 8.473, 16.635], [0.5, 0.905, 15.356], [4.184, 9.299, 13.98], [2.269, 10.226, 18.252], [5.072, 6.858, 14.053], [5.035, 2.804, 17.576], [4.555, 4.525, 15.901]]}, "run_times": ["melt and quench of 2 cells with the learned potential PET-MAD, 64 runs (169 atoms): 2,138 to 6,758 s each on 4 vCPUs (AMD EPYC, Intel Xeon).", "r²SCAN relaxation, 127 runs (169 atoms): 109 to 902 s each on 16 vCPUs (AMD EPYC, Intel Xeon).", "HSE06 single point, 4 runs (169 atoms): 449 to 876 s each on 16 vCPUs (AMD EPYC, Intel Xeon)."]}